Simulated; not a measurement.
{"formula": "PdRhF6", "space_group": "R-3", "property": "a calculation that gave no result", "of": {"calculation": "a fit to the energies of spin orders", "settings": {"transition": "Néel"}}, "method": {"name": "a fit to the energies of spin orders, for the crystal as relaxed in r²SCAN", "program": "The DFT code for the ground state"}, "notes": ["The remaining notes are on the crystal's structure and ground state.", "r²SCAN can choose the wrong magnetic order, or give one to a crystal that really has none."], "caution": "The crystal's structure or ground state is in some doubt; see the notes after the results.", "structure": {"cell": {"a": 4.931, "c": 13.945}, "sites": [["Pd", "3a", 0, 0, 0], ["Rh", "3b", 0, 0, 0.5], ["F", "18f", 0.0118, 0.341, 0.2477]], "relaxed_in": "r²SCAN", "starting_structure": "a calculated one from the Open Quantum Materials Database"}, "ground_state": {"method": "r²SCAN", "program": "dft", "energy_above_hull_meV_per_atom": 14, "magnetic_order": "antiferromagnetic"}, "notes_on_the_results": {"notes": ["The calculation in r²SCAN gave no ordering temperature. The couplings were to be fitted to the energies of collinear orders. 18 runs were made, in cells of up to 32 atoms, of which 11 are left out, for moments that changed their sizes or directions. The k-meshes have 48 to 108 points. The order's distortion, which is averaged out of the structure, is left out of these runs too. It lowers the calculated order, so the model can understate that order's stability and its ordering temperature. That leaves too few to fix the couplings, so there are no values. Spins that turn over or change size with their order don't follow a Heisenberg model.", "The remaining notes are on the crystal's structure and ground state.", "In its magnetic order, a distortion strains the crystal by up to 2.8% and shifts atoms by up to 0.05 Å, which is averaged out in the structure that is given.", "Without a U, the gap in r²SCAN of a compound with moments on an open d shell can be several times too narrow."]}, "run_times": {"this_calculation": ["r²SCAN single point, 16 runs (spin-polarised): from 14 s (16 atoms, 96 k-points) to 39 s (32 atoms, 48 k-points) on 16 vCPUs (AMD EPYC), summing to 6.4 min.", "r²SCAN single point, 2 runs (16 atoms, 108 k-points, spin-polarised): 16 to 18 s each on 4 vCPUs (AMD EPYC).", "Together these used 1.7 vCPU-hours."]}}